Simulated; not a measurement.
{"formula": "Ni2P5O16", "space_group": "P2/c", "property": "band gap", "method": {"name": "HSE06, without phonons or spin–orbit coupling", "program": "dft", "known_error": "In our tests on 44 magnetic insulators of 3d metals, HSE06 missed the measured gap, mostly an edge of absorption, by 0.7 eV on average, and was usually too wide."}, "notes": ["The least direct gap is taken within one spin.", "HSE06 can hold up moments and open a false gap in a compound that is really a metal, as many with one d electron or a mixed valence are.", "Coordinates of k are in the reciprocal axes of the conventional cell.", "The remaining notes are on the crystal's structure and ground state.", "r²SCAN+U can choose the wrong magnetic order, or give one to a crystal that really has none."], "caution": "The crystal's structure or ground state is in some doubt; see the notes after the results.", "values": {"band_gap_eV": 0.19, "gap_type": "indirect", "valence_top_at": "zone-boundary point k = (0.5, 0, 0)", "conduction_bottom_at": "Γ", "least_direct_gap_eV": 0.3, "least_direct_gap_at": "zone-boundary point k = (0, 0.5, 0)", "sizes_of_the_largest_moments_within_atomic_spheres_μB": {"Ni": 0.82}}, "structure": {"cell": {"a": 4.852, "b": 6.63, "c": 18.31, "beta": 90.49}, "sites": [["Ni", "4g", 0.2456, 0.1687, 0.4063], ["P", "2e", 0, 0.2424, 0.25], ["P", "4g", 0.2379, 0.1307, 0.5764], ["P", "4g", 0.2717, 0.4431, 0.1278], ["O", "4g", 0.065, 0.0699, 0.9303], ["O", "4g", 0.0819, 0.3367, 0.0762], ["O", "4g", 0.1511, 0.1186, 0.3055], ["O", "4g", 0.2056, 0.3929, 0.2111], ["O", "4g", 0.2251, 0.3234, 0.6304], ["O", "4g", 0.3597, 0.2057, 0.5054], ["O", "4g", 0.4154, 0.019, 0.1172], ["O", "4g", 0.422, 0.4132, 0.383]], "relaxed_in": "r²SCAN+U (U = 2.4 eV on Ni)", "starting_structure": "a calculated one from the Alexandria database"}, "ground_state": {"method": "r²SCAN+U", "program": "dft", "energy_above_hull_meV_per_atom": 112, "band_gap_eV": 0.0, "magnetic_order": "ferromagnetic", "kind_of_order_is_decided_in_this_method": false}, "notes_on_the_results": {"notes": ["Both edges belong to the majority spin.", "The remaining notes are on the crystal's structure and ground state.", "The magnetic order is undecided, since the lowest states are too close to rank with confidence.", "The ground state's Fermi level lies about 1.0 eV below a gap of about 1.4 eV, with 6 holes between them for every 46 atoms.", "The crystal comes out as a metal with its U, which suits insulators: a U favours moments, and an order of charges or orbitals that would open a gap can be missed."]}, "run_times": {"this_property": ["HSE06 single point with band energies, 3 runs (46 atoms, 24 k-points, spin-polarised): from 92 s (bands at 6 k-points) to 2.4 min (bands at 5 k-points) on 32 vCPUs, summing to 6.0 min.", "PBEsol+U single point, 2 runs (46 atoms, 9 k-points, spin-polarised): 19 to 22 s each on 4 vCPUs (AMD EPYC).", "PBEsol+U search for the lowest filling of the orbitals (46 atoms, 9 k-points, spin-polarised, light settings): 3.5 min on 4 vCPUs (AMD EPYC).", "Together these used 3.5 vCPU-hours."]}}